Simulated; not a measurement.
{"formula": "AgMoO2(PO4)", "space_group": "P2_1/c", "property": "elastic stiffness", "method": {"name": "r²SCAN, from the stresses under strains of about 1% with the atoms relaxed, at 0 K", "program": "dft", "known_error": "In our tests of r²SCAN on semiconductors and insulators without moments, the bulk modulus was typically 6% from the measured one (167 crystals), and the shear modulus 4%, mostly too high (57)."}, "notes": ["The constants are the independent ones, in Voigt's notation, with x along a and y in the plane of a and b.", "The first three moduli are a polycrystal's, as Hill's means of Reuss's and Voigt's bounds, and they give the sound speeds and the Debye temperature. The hydrostatic bulk modulus is a single crystal's, in the limit of zero pressure. The minimum conductivity is Cahill's estimate of what vibrations alone would carry in the same solid fully disordered, at high temperature, and isn't the crystal's.", "An elastically stable crystal can still have unstable vibrations.", "The remaining notes are on the crystal's structure and ground state.", "r²SCAN puts Cu's and Ag's filled d levels too high, so such a compound's gap is typically 0.8 to 1.5 eV too narrow, and can close."], "structure": {"cell": {"a": 6.346, "b": 11.924, "c": 13.408, "beta": 115.66}, "sites": [["Ag", "4e", 0.0829, 0.213, 0.1255], ["Ag", "4e", 0.3725, 0.7019, 0.8587], ["Mo", "4e", 0.1438, 0.1014, 0.8851], ["Mo", "4e", 0.3759, 0.6019, 0.1311], ["P", "4e", 0.1897, 0.1129, 0.4356], ["P", "4e", 0.3663, 0.5414, 0.6233], ["O", "4e", 0.0373, 0.1644, 0.7556], ["O", "4e", 0.0626, 0.5683, 0.1208], ["O", "4e", 0.1072, 0.9613, 0.8581], ["O", "4e", 0.1492, 0.6164, 0.5959], ["O", "4e", 0.1957, 0.2374, 0.4656], ["O", "4e", 0.2741, 0.6752, 0.0078], ["O", "4e", 0.2918, 0.0704, 0.0624], ["O", "4e", 0.2955, 0.096, 0.3526], ["O", "4e", 0.3342, 0.0509, 0.5429], ["O", "4e", 0.444, 0.7037, 0.2316], ["O", "4e", 0.4765, 0.1083, 0.9174], ["O", "4e", 0.4961, 0.5248, 0.7476]], "relaxed_in": "r²SCAN", "starting_structure": "a calculated one from the Materials Project"}, "values": {"bulk_modulus_GPa": 72.5, "shear_modulus_GPa": 31.6, "young_modulus_GPa": 82.8, "poisson_ratio": 0.31, "elastically_stable": true, "elastic_constants_GPa": {"C11": 231, "C12": 27.4, "C13": 50.2, "C22": 99.6, "C23": 39.0, "C33": 126, "C44": 25.4, "C55": 15.4, "C66": 26.9, "C15": 5.9, "C25": -3.2, "C35": -1.2, "C46": 0.4}, "density_g_per_cm3": 4.81, "hydrostatic_bulk_modulus_GPa": 68.3, "bulk_modulus_bounds_GPa": [68.3, 76.6], "shear_modulus_bounds_GPa": [27.0, 36.2], "universal_anisotropy_index": 1.8, "bulk_over_shear_modulus": 2.29, "young_moduli_along_x_y_z_GPa": [206, 86.2, 103], "linear_compressibilities_along_x_y_z_per_TPa": [2.39, 7.59, 4.65], "longitudinal_sound_speed_km_per_s": 4.88, "transverse_sound_speed_km_per_s": 2.56, "mean_sound_speed_km_per_s": 2.87, "debye_temperature_K": 366, "minimum_lattice_thermal_conductivity_W_per_m_K": 1.0}, "ground_state": {"method": "r²SCAN", "program": "dft", "energy_above_hull_meV_per_atom": 0, "magnetic_order": "none"}, "run_times": {"this_property": ["r²SCAN relaxation in a fixed cell for the elastic constants, 9 runs (72 atoms, 24 k-points): from 57 s (4 steps) to 2.4 min (9 steps) on 16 vCPUs (Intel Xeon), summing to 17 min."]}}